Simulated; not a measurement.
{"formula": "NpMo2O6", "space_group": "P4_2/mnm", "property": "magnetic ground state among collinear orders", "method": {"name": "r²SCAN+U (U = 2.7 eV on Mo)", "program": "dft", "known_error": "On oxides and halides with a U in our tests, it told rightly whether a magnet has a net moment or is an antiferromagnet in 158 of 184, missed measured ordered moments by 0.3 μB on average, and gave an order to 10 of 11 that really have none."}, "notes": ["The moments are spins alone, and a site's is that within a sphere whose radius is about 0.4 of its atom's shortest bond. That holds only a third to three quarters of a 4d or 5d ion's spin.", "A label such as O1 counts that element's sites, in the structure's order.", "The values with spin–orbit coupling rest on a further run, with no atom moved and the spins started along c. All the others leave it out. A small change in an actinide's spin doesn't show that the coupling matters little.", "A partly filled 5f shell has several states in r²SCAN, and a calculation can end in one that is up to 0.1 eV per atom above the lowest, with another gap and another ranking of the magnetic orders.", "The moments on neptunium are the spins alone, without the orbital moment, which opposes the spin and is usually as large or larger. The real moments on neptunium, and their order, may be quite different, or they may vanish.", "The fillings of the 5f orbitals in these states weren't compared, so some of the difference between them may not be a coupling of the spins.", "r²SCAN puts the filled 5f levels of neptunium too high and the empty ones too low, so the real gap may be much wider than r²SCAN's, as it was by 1.5 to 2 eV in our tests of three dioxides."], "caution": "Some of these results are doubtful; see the notes after them.", "structure": {"cell": {"a": 4.835, "c": 9.808}, "sites": [["Np", "2a", 0, 0, 0], ["Mo", "4e", 0, 0, 0.3327], ["O", "4f", 0.3094, 0.3094, 0], ["O", "8j", 0.3051, 0.3051, 0.3323]], "relaxed_in": "r²SCAN+U (U = 2.7 eV on Mo)", "starting_structure": "a calculated one from the Alexandria database"}, "values": {"magnetic_order": "ferromagnetic", "kind_of_order_is_decided_in_this_method": true, "net_moment_μB_per_formula_unit": 7.0, "magnetisation_T": 0.71, "site_moments_μB": {"Np": 1.76, "Mo": 1.6, "O1": -0.06, "O2": -0.06}, "with_spin_orbit": {"sizes_of_spin_moments_μB": {"Np": 1.61, "Mo": 1.61}, "net_spin_moment_μB_per_formula_unit": 6.91}, "without_it_on_the_same_k_points": {"sizes_of_spin_moments_μB": {"Np": 1.76, "Mo": 1.6}, "net_spin_moment_μB_per_formula_unit": 7.0}, "list_of_orders": [{"order": "parallel spins", "energy_meV_per_magnetic_atom": 0}, {"order": "spins opposed in none of the Mo–Np pairs at 3.26 Å, none of the Mo–Mo pairs at 3.28 Å, 1/4 at 3.78 Å and half of the Np–Np pairs at 4.83 Å", "energy_meV_per_magnetic_atom": 27}, {"order": "spins opposed in none of the Mo–Np pairs at 3.26 Å, none of the Mo–Mo pairs at 3.28 Å, half at 3.78 Å and all of the Np–Np pairs at 4.83 Å (1.4 μB on Np)", "energy_meV_per_magnetic_atom": 51}, {"order": "spins opposed in all of the Mo–Np pairs at 3.26 Å, none of the Mo–Mo pairs at 3.28 Å, all at 3.78 Å and none of the Np–Np pairs at 4.83 Å", "energy_meV_per_magnetic_atom": 67}]}, "ground_state": {"method": "r²SCAN+U", "program": "dft", "energy_above_hull_meV_per_atom": 78}, "notes_on_the_results": {"notes": ["By their coarse meshes of k-points, the list's energies can be several meV off.", "This is the lowest state found from 17 collinear starts. The list's distances and energies, per Np or Mo atom, are from rougher runs with fewer k-points, on the structure relaxed from parallel spins. With the two compared states relaxed and with the full k-points, the best other state of short period (spins opposed in half of the Mo–Np pairs at 3.26 Å, all of Mo–Mo at 3.28 Å, none at 3.78 Å and none of Np–Np at 4.83 Å) lies 49 meV per Np or Mo atom higher. An order that turns over less often, as with two layers up and two down, or unevenly, as with one spin in four, lies closer to parallel spins, at +27 meV per Np or Mo atom in the rougher runs, but isn't counted as the best other state. The list leaves out further states, from +55 up.", "The electrons with a U may settle in several states, and this is the lowest that a search found in this cell.", "A U works against bonds between atoms of Mo or W, and favours moments in their place. In our tests the U stretched the Mo–Mo pairs of four halides 0.6 to 0.7 Å beyond their measured lengths, which r²SCAN alone missed by 0.2 to 0.3. It stretched two other crystals' by 0.2, and left several as they were. In this crystal, atoms of Mo or W have moments, and their polyhedra share edges or faces. Not all such neighbours really bond. But if these do, their moments, their couplings and the gap may be false, and a form with shorter bonds may be more stable. An oxide may also seem much more stable than it is: of 36 with such moments, the U lowered the energy above the hull in 28, and by over 100 meV per atom in 11."]}}